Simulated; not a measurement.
{"formula": "AgSnVO5", "space_group": "C2/c", "property": "elastic stiffness", "method": {"name": "r²SCAN, from the stresses under small strains with the atoms relaxed, at 0 K", "program": "dft", "known_error": "In our tests of r²SCAN on semiconductors and insulators without moments, the bulk modulus was typically 6% from the measured one (167 crystals), and the shear modulus 4%, mostly too high (57)."}, "notes": ["The values leave out spin–orbit coupling.", "The remaining notes are on the crystal's structure and ground state.", "r²SCAN puts Cu's and Ag's filled d levels too high, so such a compound's gap is typically 0.8 to 1.5 eV too narrow, and can close."], "caution": "Some of these results are doubtful; see the notes after them.", "values": {"bulk_modulus_GPa": null, "shear_modulus_GPa": null, "young_modulus_GPa": null, "poisson_ratio": null, "elastically_stable": null, "elastic_constants_GPa": null, "density_g_per_cm3": 5.5}, "structure": {"cell": {"a": 7.106, "b": 9.016, "c": 7.356, "beta": 113.69}, "sites": [["Ag", "4e", 0, 0.3307, 0.25], ["Sn", "4a", 0, 0, 0], ["V", "4e", 0, 0.6734, 0.25], ["O", "4e", 0, 0.0801, 0.25], ["O", "8f", 0.0937, 0.2123, 0.6206], ["O", "8f", 0.1925, 0.4366, 0.9112]], "relaxed_in": "r²SCAN", "starting_structure": "a calculated one from the Alexandria database"}, "ground_state": {"method": "r²SCAN", "program": "dft", "energy_above_hull_meV_per_atom": 33, "magnetic_order": "none"}, "notes_on_the_results": {"notes": ["A strain of about 1% moves atoms by up to 0.29 Å, too far for the stresses to be taken as linear in it, so there are no reliable elastic constants. The crystal is very soft along that motion, or unstable. Atoms of the site O3, counting that element's sites in the structure's order, move furthest, one of them roughly along [012], under the strain ε₂ = +1%, ε₄ = −1.5% (x along a and y in the plane of a and b).", "A linear fit to the stresses all the same gives, in GPa, C₁₁ = 68.7, C₁₂ = 64.1, C₁₃ = 32.5, C₂₂ = 185, C₂₃ = 67.9, C₃₃ = 163, C₄₄ = −23.1, C₅₅ = 52.0, C₆₆ = 3.3, C₁₅ = 21.1, C₂₅ = 27.8, C₃₅ = −17.4, C₄₆ = −29.5 (atoms relaxed under strains of about 1%, x along a and y in the plane of a and b). By those the crystal would be mechanically unstable, but such a fit can't show that it is. These numbers may be far off, and don't count as results."]}, "run_times": {"this_property": ["r²SCAN relaxation in a fixed cell for the elastic constants, 8 runs (16 atoms, 100 k-points): from 13 s (5 steps) to 35 s (9 steps) on 16 vCPUs (AMD EPYC), summing to 3.0 min."]}}